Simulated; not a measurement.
{"formula": "Ni2PtUO8", "space_group": "Cmmm", "property": "Bader charges", "method": {"name": "r²SCAN+U (U = 2.4 eV on Ni and 1 eV on uranium), with Bader's analysis of the density", "program": "our DFT code", "known_error": "In our tests on over 100 crystals, our DFT code's and VASP's mean charges of an element differed by 0.01 e in the median, and by about 0.3 e at most, in perchlorates, where our DFT code's match a calculation with all the electrons."}, "notes": ["Sites are numbered by element in the order of the structure's list, and are given only where an element's atoms differ by 0.05 e or more.", "A Bader charge is not an oxidation state: in a salt it's usually smaller, and in an alloy it also counts how the atoms share the space.", "Our own script averages the atoms' charges, and gives any maximum of the density on a bond between two like atoms of a non-metal or metalloid to those atoms.", "Electrons between the atoms, as in an electride, count as an atom's unless the density has a maximum there.", "The values leave out spin–orbit coupling.", "The remaining notes are on the crystal's structure and ground state.", "r²SCAN+U can choose the wrong magnetic order, or give one to a crystal that really has none."], "caution": "The crystal's structure or ground state is in some doubt; see the notes after the results.", "values": {"mean_charges_e": {"Ni": 1.45, "Pt": 1.87, "U": 3.03, "O": -0.98}, "charges_of_unlike_sites_e": {"O1": -0.86, "O2": -1.07, "O3": -0.99}, "mean_basin_volumes_Å3": {"Ni": 8.4, "Pt": 11.7, "U": 14.0, "O": 11.6}}, "structure": {"cell": {"a": 6.423, "b": 6.676, "c": 6.315}, "sites": [["Ni", "4k", 0, 0, 0.2385], ["Pt", "2b", 0.5, 0, 0], ["U", "2c", 0.5, 0, 0.5], ["O", "4g", 0.2011, 0, 0], ["O", "4h", 0.1914, 0, 0.5], ["O", "8n", 0, 0.302, 0.2376]], "relaxed_in": "r²SCAN+U (U = 2.4 eV on Ni and 1 eV on uranium)", "starting_structure": "a calculated one from the Alexandria database"}, "ground_state": {"method": "r²SCAN+U", "program": "our DFT code", "energy_above_hull_meV_per_atom": 52, "magnetic_order": "ferromagnetic"}, "notes_on_the_results": {"notes": ["The remaining notes are on the crystal's structure and ground state.", "The crystal comes out as a metal with its U, which suits insulators: a U favours moments, and an order of charges or orbitals that would open a gap can be missed."]}, "run_times": {"this_property": ["Our DFT code, r²SCAN+U single point with Bader charges (12 atoms, 768 k-points, spin-polarised): 1.8 min on 16 vCPUs (Intel Xeon)."]}}